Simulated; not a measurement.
{"formula": "Pt2CdZn", "space_group": "P4/mmm", "property": "optical response and colour of a metal", "method": {"name": "r²SCAN", "program": "dft", "known_error": "In our tests on 21 metals, its reflectance near 633 nm missed the measured one by 4 percentage points in the median, but by 19 to 28 in copper, TiN and AuAl₂, and in an earlier test by 38 in VN."}, "notes": ["The spectrum is that of independent particles, without local fields or spin–orbit coupling. The free electrons' damping isn't calculated, but taken as 0.1 eV. The transitions between bands are smeared by 0.1 eV, and their lifetimes, which would smooth peaks and dips, are left out.", "A reflectance is a flat surface's at normal incidence, and the colour is that of its mirror reflection in daylight. They and ε are means over polarisations. The film is free-standing and has that mean ε, and the sunlight is AM1.5G. The sphere is far smaller than the wavelength, and a value for a range is a mean over photon energy.", "The lowest plasmon is taken as the first energy at which ε₁ rises through zero with an ε₂ under 2, or under 5 if that zero is sharp."], "values": {"unscreened_plasma_energy_of_free_electrons_eV": 7.18, "least_unscreened_plasma_energy_over_polarisations_eV": 6.73, "polarisation_of_plasmon_and_onset": "along c", "lowest_plasmon_eV": null, "interband_onset_eV": null, "reflectance_percent": {"450 nm": 51, "550 nm": 58, "633 nm": 61, "650 nm": 61}, "permittivity_at_633_nm": {"ε1": -6.9, "ε2": 16}, "interband_ε2": {"0.5 eV": 12, "0.75 eV": 10, "1 eV": 13, "1.25 eV": 17, "1.5 eV": 18, "2 eV": 15, "3 eV": 10, "5 eV": 6.9}, "plasmonic_quality_−ε1/ε2_at_633_nm": 0.43, "colour_CIELAB": {"L*": 81, "a*": 0, "b*": 7, "C*": 7}, "sunlight_absorbed_by_an_opaque_piece_percent": 35, "daylight_through_a_10_nm_film_percent": 30, "width_of_hyperbolic_range_eV": 0.0, "absorption_of_a_small_sphere_in_water_um2_per_um3": {"400 to 700 nm": 21, "700 to 1350 nm": 5.9}, "mean_interband_ε2_from_800_to_2500_nm": 14}, "structure": {"cell": {"a": 2.924, "c": 7.272}, "sites": [["Pt", "2g", 0, 0, 0.2755], ["Cd", "1c", 0.5, 0.5, 0], ["Zn", "1d", 0.5, 0.5, 0.5]], "relaxed_in": "r²SCAN", "starting_structure": "a measured one from the Crystallography Open Database"}, "ground_state": {"method": "r²SCAN", "program": "dft", "energy_above_hull_meV_per_atom": 0, "magnetic_order": "none"}, "notes_on_the_results": {"notes": ["The free electrons' plasma energy is 7.18 eV (6.7 across c and 8.0 along c). The plasmon is given for light polarised along c, where the crystal conducts best. That polarisation's ε₁ first rises through zero at 4.48 eV, but with an ε₂ of 5.1 that is too damped to count as a plasmon. That polarisation has no plasmon up to 24 eV.", "Up to 8 eV, the mean ε₂ of the transitions between bands has a local peak of 18 at 1.5 eV. For light polarised along c, the ε₂ of the transitions between bands is already over 1 at 0.3 eV, the lowest energy that is looked at, so no onset is given.", "At 633 nm, by axis, ε is −3.1 + 17i across c and −15 + 14i along c. Depending on the polarisation, it reflects 55% across c and 73% along c, a contrast of 18 points.", "The absorption of a small sphere of it in water has no strong, clear peak between 0.5 and 5 eV, but rises to 61 μm² per μm³ by 5 eV. The sphere's plasmon needs ε₁ near −3.5 and a small ε₂.", "From 6.84 eV to 7.93 eV, ε₁ is negative for one polarisation and positive for another, and that is the widest of several such stretches. But to count as hyperbolic it has to be larger in size than ε₂ in both, and no such range is 0.05 eV wide. Within that stretch it comes nearest at 7.08 eV, where ε is −0.38 + 4.9i across c and 0.22 + 4.5i along c."]}, "run_times": {"this_property": ["r²SCAN single point with independent-particle optics (4 atoms, 968 k-points, 30 empty bands): 4.7 min on 4 vCPUs (AMD EPYC)."]}}